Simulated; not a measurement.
{"material": "GaN with Mg on 4.17% of the cation sites and O on 4.17% of the anion sites, stress-free", "wanted": "its permittivity, stiffness and piezoelectric constants", "series": ["Wurtzites with 2 Mg on cation sites and 2 O on anion sites, in a cell of 48 formula units, stress-free: the host changes", "GaN with n Mg on cation sites and n O on anion sites, in a cell of 48 formula units, stress-free: the number n changes", "GaN with 2 X on cation sites and 2 O on anion sites, in a cell of 48 formula units, stress-free: the element X changes"], "method": "Plane-wave PAW DFT in our DFT code, at 0 K, in a neutral periodic cell of 48 formula units, Ga46Mg2N46O2, with a smooth cutoff centred at 570 eV (510 in HSE06). Structures were searched with the learned potential PET-MAD, and relaxed on the forces of r²SCAN+rVV10. The cations are in one fixed quasi-random arrangement. Vacancies and guest anions are on the lowest sites that a search of the stress-free phase found. The cell's a and c are relaxed, and it keeps its hexagonal shape. Values in r²SCAN, PBEsol, LDA and HSE06 are each relaxed again in that functional, on its own lattice. Gaps are between the last filled and the first empty level on four k-points that include Γ, after a search for lower electronic states. Optical permittivities and Born charges are by perturbation theory, on k-points that our DFT code refines. The ions' harmonic response, the stiffness and the Berry phases are by finite differences on a shifted 2×2×2 k-mesh, and in HSE06 on those four points.", "definitions": "Permittivities are relative and at fixed strain, stiffnesses are at fixed field, and piezoelectric constants are the proper ones. All are those of one domain, with no part from moving walls, hopping defects or a change of phase. Axis 3 is c, from a cation to the anion that it bonds along c, and the tensors are averaged about it. d33f = e33/C33 and e31f = e31 − e33·C13/C33 are a clamped film's, kt² = e33²/(e33² + ε₀·ε33·C33), and the sound speed is the longitudinal one at open circuit. The effective polar frequency is that at which one vibration with all the Born charges' strength would give the ions' part of the permittivity. The shifts are means along axis 3, for a field or a strain along it, and linearity is tested only there. Coordinations are Hoppe's effective ones.", "known_errors": ["Mean errors of r²SCAN+rVV10 against measurements at room temperature, with marks that were set beforehand: undoped wurtzites' stiffness, 5% on 15 values (mark 10%); undoped wurtzites' piezoelectric constants, 17% on 6 values (mark 20%); undoped wurtzites' static permittivity, 8% on 5 values (mark 15%); d33 in wurtzite alloys other than AlScN, 57% on 4 values (mark 30%), which misses; their gain in d33, 37% on 6 changes with doping (mark 50%); wurtzites' optical permittivity, 12% on 11 values (mark 10%) and 37% on 5 changes with doping (mark 50%), which misses.", "For GaN alone, the sizes were off by these amounts: static permittivity +0 to +1% (2 values); stiffness −2 to +5% (5 values); optical permittivity +1% (1 value).", "Most alloys' measured values are films' or resonators', and laboratories differ by up to about half, so that error may not all be the method's. Strained films, GaN's piezoelectric constants and hosts other than AlN, GaN and ZnO weren't checked against measurements.", "Against denser k-meshes, in three alloys, the semilocal permittivities, stiffnesses and e33 moved by 0.2% at most, and the shears' e by under 2%.", "In 8 polar cells VASP, along our DFT code's patterns of shifts, differed on average by 12.6% in the ions' part of ε33, 1.2% in e33 and 0.3% in C33.", "In 12 nitride alloys, the standard deviation between two or three quasi-random arrangements was 0 to 8% in e33, 1 to 12% in d33f and 0 to 5% in ε33."], "phases": {"wurtzite": {"static_permittivity_33": {"r²SCAN+rVV10": 10.58, "r²SCAN": 10.67, "PBEsol": 11.26, "LDA": 10.76, "HSE06": 10.34}, "static_permittivity_11": {"r²SCAN+rVV10": 9.48, "r²SCAN": 9.54, "PBEsol": 10.06, "LDA": 9.66, "HSE06": 9.2}, "optical_permittivity_33": {"r²SCAN+rVV10": 5.44, "r²SCAN": 5.43, "PBEsol": 5.93, "LDA": 5.73, "HSE06": 5.12}, "optical_permittivity_11": {"r²SCAN+rVV10": 5.29, "r²SCAN": 5.28, "PBEsol": 5.76, "LDA": 5.57, "HSE06": 4.99}, "e33_C_per_m2": {"r²SCAN+rVV10": 0.84, "r²SCAN": 0.77, "PBEsol": 0.79, "LDA": 0.86, "HSE06": 0.81}, "e31_C_per_m2": {"r²SCAN+rVV10": -0.46, "r²SCAN": -0.42, "PBEsol": -0.44, "LDA": -0.48, "HSE06": -0.43}, "e15_C_per_m2": {"r²SCAN+rVV10": -0.32, "r²SCAN": -0.29, "PBEsol": -0.3, "LDA": -0.33, "HSE06": -0.3}, "d33_pm_per_V": {"r²SCAN+rVV10": 3.0, "r²SCAN": 2.7, "PBEsol": 3.0, "LDA": 3.0, "HSE06": 2.9}, "d31_pm_per_V": {"r²SCAN+rVV10": -1.5, "r²SCAN": -1.4, "PBEsol": -1.6, "LDA": -1.6, "HSE06": -1.5}, "d15_pm_per_V": {"r²SCAN+rVV10": -3.4, "r²SCAN": -3.1, "PBEsol": -3.5, "LDA": -3.6, "HSE06": -3.1}, "d33f_pm_per_V": {"r²SCAN+rVV10": 2.18, "r²SCAN": 2.03, "PBEsol": 2.19, "LDA": 2.21, "HSE06": 2.12}, "e31f_C_per_m2": {"r²SCAN+rVV10": -0.67, "r²SCAN": -0.62, "PBEsol": -0.65, "LDA": -0.7, "HSE06": -0.64}, "thickness_coupling_kt2_percent": {"r²SCAN+rVV10": 1.9, "r²SCAN": 1.6, "PBEsol": 1.7, "LDA": 2.0, "HSE06": 1.8}, "C33_GPa": {"r²SCAN+rVV10": 384, "r²SCAN": 380, "PBEsol": 362, "LDA": 388, "HSE06": 382}, "C11_GPa": {"r²SCAN+rVV10": 352, "r²SCAN": 349, "PBEsol": 332, "LDA": 353, "HSE06": 355}, "C12_GPa": {"r²SCAN+rVV10": 135, "r²SCAN": 130, "PBEsol": 126, "LDA": 136, "HSE06": 132}, "C13_GPa": {"r²SCAN+rVV10": 99, "r²SCAN": 95, "PBEsol": 93, "LDA": 101, "HSE06": 97}, "C44_GPa": {"r²SCAN+rVV10": 93, "r²SCAN": 94, "PBEsol": 87, "LDA": 92, "HSE06": 96}, "sound_speed_along_c_km_per_s": {"r²SCAN+rVV10": 8.08, "r²SCAN": 8.05, "PBEsol": 7.87, "LDA": 8.04, "HSE06": 8.08}, "gap_eV": {"r²SCAN+rVV10": 2.29, "r²SCAN": 2.29, "PBEsol": 1.8, "LDA": 2.03, "HSE06": 3.15}, "lattice_constants_A": {"r²SCAN+rVV10": [3.183, 5.177], "r²SCAN": [3.19, 5.187], "PBEsol": [3.189, 5.189], "LDA": [3.159, 5.143], "HSE06": [3.191, 5.18]}, "what_explains_them_in_r²SCAN+rVV10": {"c_over_a": 1.626, "mean_u": 0.3774, "least_and_most_buckling_of_a_column_A": [0.58, 0.66], "volume_per_cation_site_A3": 22.71, "density_g_per_cm3": 5.99, "by_element": {"Ga": {"coordination": 4.0, "bond_A": 1.943, "bader_charge_e": 1.67, "born_charge_11_33_e": [2.63, 2.76], "shift_against_N_pm_per_MV_per_cm": 0.23, "shift_against_N_pm_per_percent_of_strain": 0.84}, "Mg": {"coordination": 4.0, "bond_A": 2.025, "bader_charge_e": 1.7, "born_charge_11_33_e": [1.91, 2.08], "shift_against_N_pm_per_MV_per_cm": 0.23, "shift_against_N_pm_per_percent_of_strain": 1.56}, "N": {"coordination": 4.0, "bond_A": 1.943, "bader_charge_e": -1.68, "born_charge_11_33_e": [-2.61, -2.73]}, "O": {"coordination": 4.0, "bond_A": 2.0, "bader_charge_e": -1.42, "born_charge_11_33_e": [-2.43, -2.82], "shift_against_N_pm_per_MV_per_cm": -0.09, "shift_against_N_pm_per_percent_of_strain": 0.0}}, "vacancies'_and_guest_anions'_sites": [{"what": "O", "bonded_sites": ["Ga", "Ga", "Ga", "Mg"], "nearest_dopant_A": 1.9}, {"what": "O", "bonded_sites": ["Ga", "Ga", "Ga", "Mg"], "nearest_dopant_A": 1.9}], "effective_polar_frequency_11_33_per_cm": [550, 521], "ions'_part_of_the_permittivity_33": {"linear": 5.14, "between fields of ±1 MV/cm": 5.14}, "with_the_ions_clamped": {"e33_C_per_m2": -0.83, "C33_GPa": 451}, "ions'_part_of_e33_C_per_m2": {"linear": 1.67, "between strains of ±0.5%": 1.67}}}}, "changes": {"from": "GaN, stress-free", "the wurtzite phase's static permittivity along c": {"r²SCAN+rVV10": 0.04, "r²SCAN": 0.04, "PBEsol": 0.07, "LDA": 0.06, "HSE06": 0.06, "methods_agree_on_the_sign": "too close to tell"}, "the wurtzite phase's e33, in C/m²": {"r²SCAN+rVV10": 0.05, "r²SCAN": 0.04, "PBEsol": 0.04, "LDA": 0.05, "HSE06": 0.04, "methods_agree_on_the_sign": "yes"}, "the wurtzite phase's d33 with its plane clamped, in pm/V": {"r²SCAN+rVV10": 0.22, "r²SCAN": 0.21, "PBEsol": 0.23, "LDA": 0.23, "HSE06": 0.2, "methods_agree_on_the_sign": "yes"}, "the wurtzite phase's thickness coupling kt², in %": {"r²SCAN+rVV10": 0.3, "r²SCAN": 0.2, "PBEsol": 0.2, "LDA": 0.3, "HSE06": 0.2, "methods_agree_on_the_sign": "yes"}, "the wurtzite phase's C33, in GPa": {"r²SCAN+rVV10": -20, "r²SCAN": -19, "PBEsol": -20, "LDA": -21, "HSE06": -19, "methods_agree_on_the_sign": "yes"}}, "r²SCAN+rVV10_structure_of_the_wurtzite_phase": {"cell_A": [[9.549, 0.0, 0.0], [0.0, 11.026, 0.0], [0.0, 0.0, 10.353]], "fractional_positions": {"Ga": "0.0000 0.0003 0.0000; 0.1663 0.2506 0.9999; 0.0010 0.1664 0.2505; 0.1662 0.4176 0.2504; 0.0016 0.9989 0.4992; 0.1681 0.2507 0.4995; 0.0006 0.1665 0.7492; 0.1666 0.4167 0.7497; 0.0004 0.5010 0.9997; 0.1663 0.7500 0.0003; 0.9994 0.6689 0.2504; 0.1645 0.9156 0.2506; 0.9993 0.5005 0.5003; 0.1642 0.7511 0.4999; 0.0002 0.6670 0.7500; 0.1681 0.9175 0.7502; 0.3325 0.0004 0.0005; 0.4996 0.2493 0.9997; 0.3322 0.1686 0.2515; 0.4942 0.4130 0.2522; 0.4981 0.2514 0.5005; 0.3328 0.1651 0.7501; 0.4990 0.4166 0.7501; 0.3325 0.5010 0.9998; 0.4981 0.7505 0.0017; 0.3326 0.6689 0.2502; 0.4997 0.9154 0.2419; 0.3326 0.5011 0.4998; 0.5024 0.7433 0.5023; 0.3323 0.6675 0.7498; 0.4978 0.9181 0.7522; 0.6672 0.9999 0.0003; 0.8336 0.2488 0.9997; 0.6662 0.1662 0.2505; 0.8390 0.4125 0.2516; 0.6725 0.0018 0.5015; 0.8333 0.2493 0.5004; 0.6658 0.1668 0.7498; 0.8338 0.4161 0.7503; 0.6666 0.4992 0.9925; 0.8356 0.7514 0.0014; 0.8351 0.9155 0.2495; 0.6674 0.5017 0.5026; 0.8326 0.7495 0.5008; 0.6671 0.6678 0.7509; 0.8339 0.9171 0.7501", "Mg": "0.3330 0.0002 0.4978; 0.6677 0.6664 0.2484", "N": "0.9999 0.0020 0.1877; 0.1657 0.2518 0.1879; 0.9998 0.1672 0.4388; 0.1657 0.4186 0.4384; 0.0000 0.0002 0.6883; 0.1667 0.2506 0.6885; 0.0000 0.1671 0.9379; 0.1665 0.4173 0.9384; 0.9983 0.5007 0.1883; 0.1664 0.7491 0.1878; 0.9986 0.6655 0.4391; 0.1602 0.9127 0.4353; 0.9993 0.4997 0.6887; 0.1661 0.7502 0.6886; 0.0002 0.6663 0.9376; 0.1661 0.9166 0.9398; 0.3327 0.0016 0.1911; 0.5011 0.2503 0.1877; 0.3342 0.1744 0.4360; 0.5019 0.4192 0.4381; 0.3339 0.9999 0.6941; 0.4997 0.2507 0.6891; 0.3329 0.1675 0.9398; 0.4994 0.4167 0.9398; 0.3344 0.5008 0.1886; 0.4936 0.7520 0.1873; 0.3332 0.6686 0.4392; 0.3334 0.5004 0.6882; 0.4998 0.7514 0.6895; 0.3330 0.6666 0.9376; 0.5006 0.9171 0.9406; 0.6669 0.0002 0.1898; 0.8326 0.2494 0.1884; 0.6650 0.1662 0.4388; 0.8317 0.4162 0.4378; 0.6655 0.9997 0.6877; 0.8329 0.2499 0.6886; 0.6665 0.1666 0.9384; 0.8336 0.4161 0.9399; 0.8400 0.7531 0.1859; 0.6676 0.6660 0.4445; 0.8322 0.9165 0.4385; 0.6667 0.4997 0.6916; 0.8336 0.7506 0.6901; 0.6667 0.6666 0.9415; 0.8331 0.9177 0.9378", "O": "0.5082 0.9125 0.4355; 0.6668 0.4912 0.1851"}}, "run_times": ["one phase's search with PET-MAD, and its r²SCAN+rVV10 relaxations in our DFT code, 2 runs (96 atoms): 1,084 to 1,556 s each on 8 vCPUs (Intel Xeon).", "r²SCAN+rVV10 relaxations and responses to fields and strains, for 1 phase, in our DFT code (96 atoms): 113 s on one H100.", "the phases relaxed again in r²SCAN, in our DFT code, with steps from PET-MAD (96 atoms): 216 s on 8 vCPUs (Intel Xeon).", "r²SCAN relaxations and responses to fields and strains, for 1 phase, in our DFT code (96 atoms): 74 s on one H100.", "the phases relaxed again in PBEsol, in our DFT code, with steps from PET-MAD (96 atoms): 61 s on 8 vCPUs (Intel Xeon).", "PBEsol relaxations and responses to fields and strains, for 1 phase, in our DFT code (96 atoms): 68 s on one H100.", "the phases relaxed again in LDA, in our DFT code, with steps from PET-MAD (96 atoms): 172 s on 8 vCPUs (Intel Xeon).", "LDA relaxations and responses to fields and strains, for 1 phase, in our DFT code (96 atoms): 61 s on one H100.", "HSE06 relaxations and responses to fields and strains, for 1 phase, in our DFT code (96 atoms): 216 s on one H100."]}